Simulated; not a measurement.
{"formula": "C4H12F3FeN2O4S", "space_group": "P-1", "property": "magnetocrystalline anisotropy and orbital moments", "method": {"name": "r²SCAN with spin–orbit coupling, in the projected form, by second variation, without the spins' canting", "program": "dft", "known_error": "On insulators with first-row d³ or high-spin d⁵ ions in our tests, it missed the measured anisotropy by up to 0.35 meV per magnetic atom. On eight of those in the DFT code, second variation missed by up to 0.13 meV, which was half of that crystal's measured value, and gave the wrong sign for one with a tiny anisotropy. r²SCAN has no unique form for spins that can tilt. On 60 random magnets with small cells, in the DFT code but with older PAW data and coarser k-meshes, the spin–orbit part in its multicollinear form, which we trust less, differed from the projected form's by a median of 21%, and had the other sign for 6."}, "notes": ["The anisotropy is for 0 K, and includes the dipolar energy. We haven't tested the orbital moments against measurements.", "The remaining notes are on the crystal's structure and ground state.", "Without a U, the gap in r²SCAN+rVV10 of a compound with moments on an open d shell can be several times too narrow.", "r²SCAN+rVV10 can choose the wrong magnetic order, or give one to a crystal that really has none."], "caution": "Some of these results are doubtful; see the notes after them.", "values": {"anisotropy_constant_MJ_per_m3": 0.039, "anisotropy_energy_meV_per_magnetic_atom": 0.055, "easy_axis": "[−0.09 −0.72 1]", "hard_axis": "[1 −0.23 −0.07]", "direction_is_clear_of_the_known_error": false, "orbital_moments_μB": {"spins along [−0.09 −0.72 1]": {"Fe1": 0.013, "Fe2": 0.013}, "spins along [−0.17 1 0.53]": {"Fe1": 0.012, "Fe2": 0.012}}}, "structure": {"cell": {"a": 7.308, "b": 8.35, "c": 8.479, "alpha": 70.79, "beta": 73.2, "gamma": 69.27}, "sites": [["N", "2i", 0.0776, 0.1496, 0.4329], ["N", "2i", 0.3009, 0.5149, 0.9928], ["H", "2i", 0.0882, 0.1761, 0.3033], ["H", "2i", 0.137, 0.8452, 0.3425], ["H", "2i", 0.1319, 0.2374, 0.4556], ["H", "2i", 0.1581, 0.5939, 0.9824], ["H", "2i", 0.2217, 0.6977, 0.5288], ["H", "2i", 0.2103, 0.9527, 0.6265], ["H", "2i", 0.2484, 0.4578, 0.2593], ["H", "2i", 0.3074, 0.3871, 1.0011], ["H", "2i", 0.3178, 0.6542, 0.1499], ["H", "2i", 0.3589, 0.9606, 0.4167], ["H", "2i", 0.402, 0.5732, 0.7281], ["H", "2i", 0.4102, 0.7243, 0.8311], ["Fe", "1a", 0, 0, 0], ["Fe", "1d", 0.5, 0, 0], ["C", "2i", 0.1339, 0.8309, 0.4754], ["C", "2i", 0.2103, 0.968, 0.4942], ["C", "2i", 0.3476, 0.5168, 0.1518], ["C", "2i", 0.4386, 0.5854, 0.8382], ["O", "2i", 0.0916, 0.1658, 0.7845], ["O", "2i", 0.1095, 0.4509, 0.7845], ["O", "2i", 0.2747, 0.3258, 0.5397], ["O", "2i", 0.4054, 0.1983, 0.7985], ["S", "2i", 0.2187, 0.2907, 0.7256], ["F", "2i", 0.0461, 0.8323, 0.876], ["F", "2i", 0.2726, 0.9109, 0.0417], ["F", "2i", 0.3543, 0.1572, 0.14]], "relaxed_in": "r²SCAN+rVV10", "starting_structure": "a measured one from the Crystallography Open Database"}, "ground_state": {"method": "r²SCAN+rVV10", "program": "dft", "energy_above_hull_meV_per_atom": 128, "magnetic_order": "ferrimagnetic", "kind_of_order_is_decided_in_this_method": false}, "notes_on_the_results": {"notes": ["In the calculated order, spins are opposed in all of the Fe1–Fe2 pairs at 3.65 Å. An element's sites are numbered as they come in the structure. The real crystal's pattern can be another.", "Spin–orbit coupling is added to the collinear state by second variation. In r²SCAN the spin moments within atomic spheres are Fe1 3.94, Fe2 −3.94, O1 0.07, O4 −0.06, F1 0.13, F3 −0.12 μB. Without spin–orbit coupling, and on a rough k-mesh, the gap is about 2.1 eV.", "The easiest direction comes out as [−0.09 −0.72 1]. Spins along [−0.17 1 0.53] cost 0.055 meV per magnetic atom more, and along [1 −0.23 −0.07], the hardest, 0.085. The barrier between the first two is K = 0.0391 MJ/m³. In our tests on insulators semilocal functionals have missed by as much as this K, so which direction is easiest is in some doubt.", "In meV per magnetic atom, the energy along [−0.17 1 0.53] less that along [−0.09 −0.72 1] is made of +0.064 from spin–orbit coupling in second variation and −0.009 from the dipolar fields between the atoms (without a sample's shape). Half the change in each element's spin–orbit energy is N +0.000, H +0.000, Fe +0.002, C +0.000, O −0.024, S +0.002, F +0.081. That splits what two elements cause together equally between them, and would add up to the first part if second order were exact.", "Orbital moments are means over a site's atoms, projected on orthogonalised (Löwdin) atomic orbitals, in second variation, and positive where parallel to the atom's spin.", "The dipolar part is summed over the spin density of the run without spin–orbit coupling. It leaves out each atom's field on itself, taking an atom to be all the points that lie nearest to it. With touching spheres as the atoms, it would be +0.002 meV per magnetic atom, in place of −0.009.", "In its projected form, r²SCAN sees the spin density only along the direction that is being tested, so a tilt of the spins away from that direction has no exchange field. Symmetry lets the spins cant when they lie along some of these directions. The projected form leaves out the energy of that canting, which can exceed the whole anisotropy, and reverse its sign. Second variation in the multicollinear form, which includes canting but can also give an ion a false anisotropy, above all one of spin ½, would make the whole energy along [−0.17 1 0.53] less that along [−0.09 −0.72 1] −0.003 meV per magnetic atom, in place of +0.055, and [−0.29 0.19 1] the easiest direction.", "The finest k-mesh has 192 points, with a smearing of 0.05 eV. The directions are compared by their free energies at that smearing. The PAW data and the cutoff, of 627 eV, are the defaults of the DFT code.", "The remaining notes are on the crystal's structure and ground state.", "Its opposed Fe moments are equal, as in an antiferromagnet, and it counts as ferrimagnetic only because no symmetry relates their sites."]}, "run_times": {"this_property": ["r²SCAN single point (54 atoms, 24 k-points, spin-polarised): 53 s on 8 vCPUs (Intel Xeon).", "NumPy and SciPy, dipolar sum over the spin density: 75 s on 8 vCPUs (Intel Xeon).", "r²SCAN single point with force-theorem magnetic anisotropy, continued from the converged state, 3 runs (54 atoms, 24 k-points, spin-polarised): from 2.1 min to 9.2 min (192-point k-mesh for the non-self-consistent bands) on 8 vCPUs (Intel Xeon), summing to 19 min.", "Together these used 2.8 vCPU-hours."]}}